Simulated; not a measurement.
{"material": "MnAs on BeTe(110)", "family": "semiconductors under one contact", "design": {"semiconductor": "BeTe", "face": "(110)", "contact": "MnAs"}, "method": "Our DFT code. The contact is strained by up to 7% to fit the semiconductor's face, in up to eight orientations. For each, the learned potential PET-MAD searches where the two crystals end and how their outer atoms lie. Cells are ranked by its interface energy plus its energy for straining 1 nm of the contact. The lowest four, of those within 0.4 J/m² of the lowest, are relaxed in r²SCAN with PAW at 480 eV. Each alternates semiconductor and contact, with no vacuum and two interfaces, which are searched separately. Unless the face is polar, its barrier is the mean of the two. The electrostatic potential in the semiconductor's middle places the bulk's HSE06 band edges against r²SCAN's Fermi level, and the result is the mean over the cells. A cell's k-mesh is shifted to leave out the zone's centre and its other high-symmetry points, so that r²SCAN's narrow gap holds the Fermi level back less. VASP supplied the edges' small steps from the k-mesh to the true extrema, and the valence edge's rise by spin–orbit coupling.", "check_against_measurements": {"summary": "The calculated electron barriers were compared with 84 published values, for cleanly laid metals and a few silicides on 16 semiconductors, and their difference between two semiconductors under one contact was 0.42 eV off (root mean square), or 0.38 eV without two partly finished cases. Diamond, SiC, GaN and ZnO were then set aside, as their barriers had been 0.6 to 1.2 eV off in separate checks of changing the contact, and on the other eleven it was 0.30 eV off, against 0.58 eV for predicting none, with barriers that were 0.16 eV too low on average, and nearly 0.4 eV on ZnS, ZnTe and CdTe. The difference between two contacts on one III–V crystal was worse than predicting none, and so was that between two nitrides or other such compounds on Si or Ge. On Ge, counting a later comparison, six of the seven contacts that were calculated under 0.35 eV measure 0.49 to 0.60. The ordered alloys, InAs, GaSb, AlSb, AlP, BP, BAs, BeTe, CdSe, the polar faces of CdS, compound contacts on any of these but Si and Ge, hole barriers, interface energies and the effect of changing the face are unchecked.", "properties": {"electron barrier": {"bar": "missed, with an error in a change of 0.42 eV, against a bar of 0.40 and 1.50 for predicting no change, once two partly finished cases are counted", "least_change_taken_as_resolved": "0.45 eV"}}, "failed": {"a barrier's change between two contacts on one III–V crystal": "an error in a change of 0.22 eV, against a bar of 0.40 and 0.17 for predicting no change", "a barrier's change between two nitrides or other such compounds on Si or Ge": "an error in a change of 0.36 eV, against a bar of 0.40 and 0.26 for predicting no change"}}, "no_result": "1 of its 1 cells gave no result, as their electrons didn't reach self-consistency, their distances or energies were impossible, or their runs were lost.", "run_times": ["structure search with the learned potential PET-MAD, 2 runs (95 to 131 atoms): 434 to 944 s each on 16 vCPUs (AMD EPYC)."]}